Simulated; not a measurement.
{"formula": "VCo5", "space_group": "Cmmm", "property": "magnetic ground state among collinear orders", "method": {"name": "r²SCAN", "program": "dft", "known_error": "On metals of V to Ni other than oxides and halides in our tests, it told rightly whether a magnet has a net moment or is an antiferromagnet in 82 of 96, made strong magnets' net moments 14% too large on average, and gave moments to 13 of 22 that have no magnetic order. Its competing phases and elements may have used any of our builds. Put on one zero, their energies agreed within 0.13 meV per atom in nine of ten, but about one magnetic run in fifty ended in another state."}, "notes": ["The moments are spins alone, and a site's is that within a sphere whose radius is about 0.4 of its atom's shortest bond.", "A label such as Co1 counts that element's sites, in the structure's order.", "Moments that are too large can reverse the polarisation's sign, as they do in iron.", "r²SCAN puts the magnetic metals Cr, Fe and Co too low in energy beside many of their compounds, so one that has been made can seem unstable, most of all where that element is among its competing phases.", "In our tests r²SCAN made most magnetic metals' net moments too large, a few by over half. A weak moment can be several times too large, and even a large one may not be real."], "caution": "Some of these results are doubtful; see the notes after them.", "structure": {"cell": {"a": 3.508, "b": 10.745, "c": 3.515}, "sites": [["V", "2a", 0, 0, 0], ["Co", "2c", 0.5, 0, 0.5], ["Co", "4i", 0, 0.3319, 0], ["Co", "4j", 0, 0.1697, 0.5]], "relaxed_in": "r²SCAN", "starting_structure": "a calculated one from the Alexandria database"}, "values": {"magnetic_order": "ferrimagnetic", "kind_of_order_is_decided_in_this_method": true, "net_moment_μB_per_formula_unit": 6.43, "magnetisation_T": 1.13, "site_moments_μB": {"V": -1.21, "Co1": 1.36, "Co2": 1.82, "Co3": 1.66}, "spin_polarisation_at_fermi_level_percent": -65, "list_of_orders": [{"order": "the ground state's order (spins opposed in none of the Co3–Co3 pairs at 2.46 Å, none of the Co2–Co3 pairs at 2.48 Å, all of the Co1–V pairs at 2.48 Å and none of the Co1–Co3 pairs at 2.53 Å)", "energy_meV_per_magnetic_atom": 0}, {"order": "spins opposed in none of the Co3–Co3 pairs at 2.46 Å, half of the Co2–Co3 pairs at 2.48 Å, half of the Co1–V pairs at 2.48 Å and none of the Co1–Co3 pairs at 2.53 Å (0.3 μB on V)", "energy_meV_per_magnetic_atom": 120}, {"order": "spins opposed in none of the Co3–Co3 pairs at 2.46 Å, half of the Co2–Co3 pairs at 2.48 Å, half of the Co1–V pairs at 2.48 Å and all of the Co1–Co3 pairs at 2.53 Å (0.2 μB on V)", "energy_meV_per_magnetic_atom": 129}, {"order": "spins opposed in all of the Co3–Co3 pairs at 2.46 Å, 1/3 of the Co2–Co3 pairs at 2.48 Å, all of the Co1–V pairs at 2.48 Å and none of the Co1–Co3 pairs at 2.53 Å", "energy_meV_per_magnetic_atom": 132}]}, "ground_state": {"method": "r²SCAN", "program": "dft", "energy_above_hull_meV_per_atom": 55}, "notes_on_the_results": {"notes": ["By their coarse meshes of k-points, the list's energies can be several meV off.", "The polarisation is averaged over about 0.1 eV, and is negative since it favours the minority spin.", "Spins are parallel out to 2.46 Å, and opposed in all of the Co1–V pairs at 2.48 Å and in none of the Co2–Co2 pairs at 2.48 Å.", "This is the lowest state found from 41 collinear starts. The list's distances and energies, per V or Co atom, are from rougher runs with fewer k-points, on the structure relaxed from parallel spins. Some spins of a parallel start turned over by themselves, so there is no relaxed parallel state to compare with. The list leaves out further states, from +136 up."]}}